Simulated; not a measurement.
{"formula": "Ag2CdSnSe2S2", "space_group": "Fmm2", "property": "vacancy", "of": {"defect": "Cd vacancy", "charge": 0}, "method": {"name": "r²SCAN+rVV10 supercell, relaxed in a fixed cell", "program": "dft", "known_error": "In 25 pure metals the vacancy's energy was 0.3 eV from the measured one on average and up to 1.1 eV off, and five vacancies other than O's in compounds with a gap were 0.2 to 1.1 eV too low; no alloy or metallic compound was checked, and of magnetic compounds only two oxides, whose O vacancies were 0.3 and 0.9 eV too high."}, "notes": ["It is in a supercell of 64 atoms that repeats every 11.7 Å.", "In the compound the chemical potential of Cd is at most its element's, and wherever it is lower, the vacancy costs less by as much.", "This functional tends to spread holes that may really be localised, with a distortion and a deep level, and no starting structure was made to localise a single one.", "Only the neutral defect was calculated, though in a crystal with a gap a charged one may cost less.", "The values leave out spin–orbit coupling.", "The remaining notes are on the crystal's structure and ground state.", "r²SCAN+rVV10 puts Cu's and Ag's filled d levels too high, so such a compound's gap is typically 0.6 to 1.1 eV too narrow, and can close."], "caution": "Some of these results are doubtful; see the notes after them.", "structure": {"cell": {"a": 8.147, "b": 8.372, "c": 12.096}, "sites": [["Ag", "8b", 0.25, 0.25, 0], ["Cd", "4a", 0, 0, 0.2307], ["Sn", "4a", 0, 0, 0.7364], ["Se", "8c", 0, 0.2445, 0.8604], ["S", "8d", 0.2376, 0, 0.6143]], "relaxed_in": "r²SCAN+rVV10", "starting_structure": "a calculated one from the Open Quantum Materials Database"}, "values": {"formation_energy_with_its_atom_put_in_its_element_eV": 2.49, "the_same_with_no_atom_moved_eV": 3.07, "element_as": "hcp Cd (space group P6_3/mmc)", "change_of_net_moment_muB": 0.0}, "ground_state": {"method": "r²SCAN+rVV10", "program": "dft", "energy_above_hull_meV_per_atom": 24, "magnetic_order": "none"}, "notes_on_the_results": {"notes": ["Relaxing moves the nearest atoms: 2 S by 0.16 Å inwards; 2 Se by 0.41 Å inwards. The distances that shorten by 0.4 Å or more, to under 3.6 Å, are 2 Ag–Ag from 4.07 to 3.41 Å.", "The crystal's gap in r²SCAN+rVV10 is 0.31 eV, and the vacancy leaves 2.0 holes in the valence band or near it. Electrons or holes crowd the band of so small a cell, and an estimate of that, 0.20 eV, has been taken off the energy. Even so, the vacancy's energy can lie 0.5 eV from a lone one's.", "A learned potential (PET-OMat) gave DFT its first guess, and found no other low minimum by pushing the atoms around this vacancy. From the undistorted crystal, DFT reached the same energy. Three further starting structures for DFT had a new bond between two of the vacancy's anions. Those gave no clearly lower form. Also relaxed: the same site from a starting structure with bonded anions, 0.68 eV higher (its largest move is Se's 1.04 Å and its shortest new contact is S–Se at 2.25 Å). A hybrid might put the form with bonded anions lowest, since a functional without exact exchange favours holes that are spread out. HSE with 34.5% exact exchange and spin–orbit coupling puts the Te–Te pair of CdTe's Cd vacancy 0.52 eV under the tetrahedral form (Kavanagh et al., arXiv:2103.00984)."]}, "run_times": {"this_property": ["The learned potential PET-OMat, relaxations of a supercell with a vacancy (63 atoms, 1 defect position): 53 s on 16 vCPUs (AMD EPYC).", "r²SCAN+rVV10 relaxation in a fixed cell, 6 runs (9 k-points): from 98 s (63 atoms, 6 steps) to 3.4 min (63 atoms, 10 steps) on 16 vCPUs (Intel Xeon), summing to 13 min.", "r²SCAN+rVV10 single point, 12 runs (63 atoms): from 50 s (9 k-points) to 2.7 min (9 k-points, spin-polarised) on 16 vCPUs (Intel Xeon), summing to 21 min.", "r²SCAN+rVV10 single point (8 atoms, 72 k-points): 17 s on 4 vCPUs (Intel Xeon).", "Together these used 9.1 vCPU-hours.", "Its runs, timed or not, include those on the perfect crystal, but not any shared ones behind its element's energy."]}}